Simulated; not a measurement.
{"formula": "LaMg2PtGe", "space_group": "I4mm", "property": "relaxed structure and formation energy", "method": {"name": "r²SCAN", "program": "our DFT code", "known_error": "On alloys and other crystals with few anions or none in our tests, it missed measured formation enthalpies by 0.05 eV per atom and volumes by 1.5% on average. Its competing phases and elements may have used any of our builds. Put on one zero, their energies agreed within 0.13 meV per atom in nine of ten, but about one magnetic run in fifty ended in another state."}, "notes": ["A learned potential took the relaxation's first steps, and DFT finished it. No distortion of lower symmetry was looked for, except any that an order of spins or orbitals brings, so the crystal may be unstable against one.", "The values with spin–orbit coupling rest on a further run, with no atom moved. All the others leave it out. In our tests on six compounds, our DFT code and VASP differed by 0.01 eV per atom on average in the coupling's effect on the formation energy.", "The hull is built from a list of measured and predicted phases of these elements, in the same method. Most of those were relaxed by a learned potential and then loosely by DFT, which in a few left the potential's cell as it was.", "In our tests the cohesive energies of 22 transition metals missed by 0.4 eV per atom on average, and a compound carries its elements' errors in proportion.", "The states at the Fermi level are averaged over about 0.1 eV.", "The formation energy is relative to double hcp La, hcp Mg, fcc Pt and diamond Ge.", "Our list of phases has no other structure of this formula, so none was compared."], "values": {"formation_energy_eV_per_atom": -0.843, "energy_above_hull_meV_per_atom": 0, "cohesive_energy_eV_per_atom": 4.23, "band_gap_eV": 0.0, "states_at_fermi_level_per_eV_per_atom": 0.35, "unenhanced_sommerfeld_coefficient_mJ_per_K2_per_mol_of_atoms": 0.83, "density_g_per_cm3": 6.93, "volume_Å3_per_atom": 21.82, "magnetic_order": "none", "formation_energy_with_spin_orbit_eV_per_atom": -0.833, "band_gap_with_spin_orbit_eV": 0.0, "states_at_fermi_level_with_spin_orbit_per_eV_per_atom": 0.36, "dimensions_of_bonding": 3, "is_polar": true, "nearest_neighbours_Å": {"Pt–Ge": 2.53, "Mg–Pt": 2.69, "La–Ge": 3.24}, "neighbours": {"La": "4 Ge at 3.24 Å, 4 Pt at 3.35 Å and 8 Mg (4 at 3.61 and 4 at 3.71 Å)", "Mg": "2 Pt at 2.69 Å, 2 Ge at 2.79 Å, 4 Mg at 3.03 Å and 4 La (2 at 3.61 and 2 at 3.71 Å) [distorted cuboctahedron]", "Pt": "1 Ge at 2.53 Å, 4 Mg at 2.69 Å and 4 La at 3.35 Å", "Ge": "1 Pt at 2.53 Å, 4 Mg at 2.79 Å and 4 La at 3.24 Å"}, "lowest_mixture_of_other_formulas": [{"formula": "LaMg5Pt3", "space_group": "Pnma", "share_of_atoms": 0.48, "formation_energy_eV_per_atom": -0.831, "structure_is_by_analogy": true}, {"formula": "La4Mg5Ge6", "space_group": "Cmc2_1", "share_of_atoms": 0.4, "formation_energy_eV_per_atom": -0.749}, {"formula": "LaPtGe", "space_group": "I4_1md", "share_of_atoms": 0.12, "formation_energy_eV_per_atom": -1.206, "structure_is_from": "the Materials Project"}], "energy_above_that_mixture_meV_per_atom": 0}, "structure": {"cell": {"a": 4.291, "c": 11.852}, "sites": [["La", "2a", 0, 0, 0], ["Mg", "4b", 0, 0.5, 0.2447], ["Pt", "2a", 0, 0, 0.381], ["Ge", "2a", 0, 0, 0.5949]], "relaxed_in": "r²SCAN", "before_relaxation": {"source": "a calculated one from the Open Quantum Materials Database", "space_group": "I4mm", "cell": {"a": 4.299, "c": 11.937}, "sites": [["La", "2a", 0, 0, 0], ["Mg", "4b", 0, 0.5, 0.2465], ["Pt", "2a", 0, 0, 0.3845], ["Ge", "2a", 0, 0, 0.5969]]}}, "notes_on_the_results": {"notes": ["The relaxed crystal is itself among the listed phases, one from OQMD.", "No lower state came from starting with parallel or opposed spins."]}, "run_times": {"relaxation_and_ground_state": ["The learned potential PET-MAD, first guess at the structure, which DFT may not use (5 atoms): 18 s on 4 vCPUs (AMD EPYC).", "Our DFT code, r²SCAN single point, 8 runs: from 6 s (5 atoms, 288 k-points, light settings) to 29 s (10 atoms, 144 k-points, spin-polarised, light settings) on 4 vCPUs (AMD EPYC), summing to 1.8 min.", "Our DFT code, r²SCAN single point (10 atoms, 144 k-points, spin-polarised, light settings): 9 s on 16 vCPUs (AMD EPYC).", "Our DFT code, r²SCAN relaxation (5 atoms, 400 k-points, 6 steps): 14 s on 4 vCPUs (AMD EPYC).", "Our DFT code, r²SCAN single point with band energies (5 atoms, 400 k-points, bands at 184 k-points): 20 s on 4 vCPUs (AMD EPYC).", "Our DFT code, r²SCAN single point with density of states (5 atoms, 243 k-points, 1,944-point k-mesh for the density of states): 18 s on 4 vCPUs (AMD EPYC).", "Our DFT code, r²SCAN+SOC single point with density of states (5 atoms, 243 k-points, 1,944-point k-mesh for the density of states): 14 s on 16 vCPUs (AMD EPYC).", "Together these used 18 vCPU-minutes."]}}